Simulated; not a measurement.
{"formula": "KSrBiCl6", "space_group": "P-31c", "property": "lattice thermal conductivity", "of": {"temperature_K": 300}, "method": {"name": "the phonons' Boltzmann equation with three-phonon, four-phonon and isotope scattering, and wave-like tunnelling between branches, on forces from r²SCAN+rVV10", "program": "The DFT code, phono3py 4.13 and FourPhonon 1.3, with our own scripts for the force constants", "known_error": "In our tests near 300 K, some in PBEsol, crystals that were too anharmonic for this method or had imaginary modes came out at 0.3 to 4 times the measured value."}, "notes": ["The crystal is taken as perfectly ordered, and any mixing of its elements on one kind of site, as in a solid solution, would usually lower the conductivity, and greatly if their masses differ widely.", "Wavevectors q are in the reciprocal axes of the conventional cell.", "The vibrations are calculated without spin–orbit coupling, which can shift them with such heavy atoms.", "The remaining notes are on the crystal's structure and ground state.", "Without spin–orbit coupling, the gap in r²SCAN+rVV10 of a compound of Pb, Bi or Po can be far wider than the real one, as it is in PbTe and Bi₂Te₃.", "With spin–orbit coupling a gap in r²SCAN+rVV10 is usually too narrow, so it needn't be nearer the real one than the gap without."], "caution": "Some of these results are doubtful; see the notes after them.", "structure": {"cell": {"a": 7.329, "c": 12.602}, "sites": [["K", "2b", 0, 0, 0], ["Sr", "2c", "1/3", "2/3", 0.25], ["Bi", "2d", "2/3", "1/3", 0.25], ["Cl", "12i", 0.0174, 0.37, 0.6284]], "relaxed_in": "r²SCAN+rVV10", "starting_structure": "a calculated one from the Alexandria database"}, "values": {"conductivity_W_per_m_K": null}, "ground_state": {"method": "r²SCAN+rVV10", "program": "dft", "energy_above_hull_meV_per_atom": 49, "magnetic_order": "none"}, "notes_on_the_results": {"notes": ["The conductivity isn't settled, since at 300 K the calculated widths of its phonons are on average 15.6% of their frequencies, counting none as over 100%, and we trust this perturbation theory only up to 8%. Without four-phonon scattering, whose calculated rates are unsure once they are so high, the mean width would be 9.6%. The fitted force constants give no imaginary phonon.", "The solution itself came to 0.36 W/(m K), as a mean over directions. That and the figures below may be far off, and count as no values. In our tests, crystals that were too anharmonic mostly came out at 0.4 to 0.9 times their measured conductivities, but CuI at 4 times. The force constants were fitted to the forces in 78 randomly displaced supercells, with Born charges found by perturbation theory with r²SCAN.", "By direction, the solution came to 0.37 W/(m K) in the plane of a and b, and 0.36 along c.", "The heat capacity is 1.22 MJ/(m³ K). In displacements as large as classical thermal motion's, the cubic forces are 27% of the harmonic ones. The strongest bonds set that figure, which says little of a loosely held atom. Over all the modes, most of which carry little heat, the phonons' widths are on average 15.6% of their frequencies, and would be 9.6% without four-phonon scattering. Four-phonon collisions make 38% of the scattering of those that carry the heat.", "Half of the heat is carried by phonons below 27 cm⁻¹, and nine tenths below 179, in a spectrum that reaches 252. Half is carried by free paths of over 1.1 nm, in modes that hold 4.2% of the heat capacity. Half is carried by phonons that are faster than 1.1 km/s, and half by those that live longer than 0.92 ps. These medians follow whichever modes still carry the heat, so more scattering can raise them.", "By frequency, in steps of 25 cm⁻¹ from zero, the shares of the heat are 48, 18, 8, 9, 4, 1, 2, 4 and 3%, with 4% above 225. By branch, counted from the lowest at each wavevector, the first 6 carry 16, 21, 7, 7, 4 and 2%, and the other 48 together 44%.", "These are the 8 modes with the largest shares of the heat on this mesh of 405 wavevectors, each with its number of equivalent wavevectors, its frequency, speed and lifetime, and their joint share: branch 2 at q = (1/9, 0, 1/5), ×12, 10 cm⁻¹, 1.5 km/s, 7.3 ps, 4.5%; branch 1 at q = (1/9, 0, 1/5), ×12, 10 cm⁻¹, 1.2 km/s, 6.2 ps, 2.6%; branch 4 at q = (1/9, 0, 0), ×6, 18 cm⁻¹, 3.0 km/s, 1.3 ps, 2.2%; branch 2 at q = (1/9, 0, 2/5), ×12, 18 cm⁻¹, 1.7 km/s, 3.5 ps, 2.2%; branch 1 at q = (0, 0, 1/5), ×2, 8 cm⁻¹, 1.5 km/s, 17 ps, 2.0%; branch 2 at q = (0, 0, 1/5), ×2, 8 cm⁻¹, 1.5 km/s, 17 ps, 2.0%; branch 1 at q = (1/9, 0, 2/5), ×12, 13 cm⁻¹, 1.0 km/s, 6.5 ps, 1.4%; branch 2 at q = (1/9, 0, 0), ×6, 9 cm⁻¹, 1.5 km/s, 3.4 ps, 1.2%. The modes nearest Γ also stand for the longer waves that the mesh misses, so their shares, and those of the lowest frequencies, depend on the mesh. The four-phonon rates are sampled at random, so the lifetime and share of a mode that is scattered mostly that way can be far off.", "It would be 25% higher without four-phonon scattering, the same with one isotope of each element, and the same by relaxation times, which treat every collision as resisting the flow. Tunnelling between modes gives 67% of it, or 0.24 W/(m K), which is left out of the shares of the heat above. Our own correction for the longest sound waves, which phono3py's mesh samples poorly, gives 2% of the conductivity. In grains of 100 nm, whose walls scatter every phonon, it is 0.36 W/(m K), or 100% as much. That includes 0.24 W/(m K) of tunnelling, which was calculated again with the walls' scattering added to the modes' widths. Of the heat in those grains, tunnelling aside, half is carried below 28 cm⁻¹ and nine tenths below 181, and the lowest three branches carry 42%. With tunnelling, the conductivity within such a grain is 0.36 W/(m K) along a, 0.36 along b and 0.35 along c. Tunnelling isn't calculated again for the mean values without four-phonon scattering and with one isotope of each element, but is held at 0.24 W/(m K).", "By the fitted force constants, the lowest optical mode at Γ is 5 cm⁻¹, with 69% of its kinetic energy on Cl, 19% on K and 11% on Sr; and the lowest mode of the waves that double the cell, at M, is 6 cm⁻¹, with 36% of its kinetic energy on Cl, 31% on Sr, 19% on Bi and 14% on K. Under 40 cm⁻¹ the fit can be off by tens of cm⁻¹, and can hide a weak instability. A mode can be low because its atoms are heavy, so these shares needn't show which atom is held most loosely.", "At 300 K its phonons are strongly damped. Heat then also shifts their frequencies, which is left out, and can change the value by a third or more.", "In its harmonic spectrum, by frozen waves, a mode at Γ or on the zone's boundary is too soft, beside the calculation's noise, to be sure of its frequency or that it's real."]}, "run_times": {"this_property": ["Drawing of randomly displaced supercells: 1 s on 4 vCPUs (AMD EPYC).", "r²SCAN+rVV10 single point, 80 runs: from 5 s (54 atoms, 2 k-points) to 60 s (90 atoms, 4 k-points) on 16 vCPUs, summing to 22 min.", "r²SCAN+rVV10 single point, 2 runs (54 atoms, 1 k-point): 23 to 26 s each on 4 vCPUs (Intel Xeon).", "r²SCAN DFPT permittivity and Born charges with their ground state (18 atoms, 32 k-points, further k-points of its own for the field's response): 22 s on 16 vCPUs (Intel Xeon).", "phono3py and FourPhonon, phonon Boltzmann transport with three-phonon scattering and randomly sampled four-phonon processes, after a fit of force constants to given forces (18 atoms, 405 three-phonon q-points): 3.8 min on 16 vCPUs (AMD EPYC).", "Together these used 7.0 vCPU-hours."]}}